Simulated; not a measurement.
{"formula": "Sn3Ge2Te6", "space_group": "R-3m", "property": "relaxed structure and formation energy", "method": {"name": "r²SCAN+rVV10", "program": "dft", "known_error": "On layered crystals in our tests, it missed measured formation enthalpies by 0.08 eV per atom and volumes by 1.9% on average. Its competing phases and elements may have used any of our builds. Put on one zero, their energies agreed within 0.13 meV per atom in nine of ten, but about one magnetic run in fifty ended in another state."}, "notes": ["The values with spin–orbit coupling rest on a further run, with no atom moved. All the others leave it out.", "The hull is built from a list of measured and predicted phases of these elements, in the same method. Most of those were relaxed by a learned potential and then loosely by DFT, which in a few left the potential's cell as it was.", "The states at the Fermi level are averaged over about 0.1 eV.", "A label such as Sn1 counts that element's sites, in the structure's order.", "The formation energy is relative to grey Sn, diamond Ge and trigonal Te.", "Our list of phases has no other structure of this formula, so none was compared."], "values": {"formation_energy_eV_per_atom": -0.164, "energy_above_hull_meV_per_atom": 24, "cohesive_energy_eV_per_atom": 3.21, "band_gap_eV": 0.0, "states_at_fermi_level_per_eV_per_atom": 0.46, "unenhanced_sommerfeld_coefficient_mJ_per_K2_per_mol_of_atoms": 1.09, "density_g_per_cm3": 6.38, "volume_Å3_per_atom": 29.96, "magnetic_order": "none", "formation_energy_with_spin_orbit_eV_per_atom": -0.16, "band_gap_with_spin_orbit_eV": 0.0, "states_at_fermi_level_with_spin_orbit_per_eV_per_atom": 0.43, "dimensions_of_bonding": 2, "is_polar": false, "nearest_neighbours_Å": {"Ge–Te": 2.82, "Sn–Te": 2.98}, "neighbours": {"Sn1": "6 Te at 3.07 Å [SnTe₆ octahedron]", "Sn2": "6 Te (3 at 2.98 and 3 at 3.19 Å) [SnTe₆ octahedron, angles 83 to 93°]", "Ge": "6 Te (3 at 2.82 and 3 at 3.24 Å)", "Te1": "3 Sn at 2.98 Å and 3 Ge at 3.24 Å", "Te2": "3 Ge at 2.82 Å", "Te3": "6 Sn (3 at 3.07 and 3 at 3.19 Å)"}, "lowest_mixture_of_other_formulas": [{"formula": "SnGeTe3", "space_group": "P-31m", "share_of_atoms": 0.455, "formation_energy_eV_per_atom": -0.161, "structure_is_from": "Alexandria"}, {"formula": "SnTe", "space_group": "Fm-3m", "share_of_atoms": 0.364, "formation_energy_eV_per_atom": -0.283, "structure_is_from": "the Materials Project"}, {"formula": "GeTe", "space_group": "R-3m", "share_of_atoms": 0.182, "formation_energy_eV_per_atom": -0.069, "structure_is_from": "Alexandria"}], "energy_above_that_mixture_meV_per_atom": 24}, "structure": {"cell": {"a": 4.24, "c": 63.524}, "sites": [["Sn", "3a", 0, 0, 0], ["Sn", "6c", 0, 0, 0.272], ["Ge", "6c", 0, 0, 0.4549], ["Te", "6c", 0, 0, 0.0881], ["Te", "6c", 0, 0, 0.1898], ["Te", "6c", 0, 0, 0.3624]], "relaxed_in": "r²SCAN+rVV10", "before_relaxation": {"source": "a calculated one from the Alexandria database", "space_group": "R-3m", "cell": {"a": 4.301, "c": 63.473}, "sites": [["Sn", "3a", 0, 0, 0], ["Sn", "6c", 0, 0, 0.2713], ["Ge", "6c", 0, 0, 0.4557], ["Te", "6c", 0, 0, 0.0893], ["Te", "6c", 0, 0, 0.1886], ["Te", "6c", 0, 0, 0.3629]]}}, "notes_on_the_results": {"notes": ["DFT reaches this structure both by itself and after a learned potential has taken the relaxation's first steps. No distortion of lower symmetry was looked for, except any that an order of spins or orbitals brings, so the crystal may be unstable against one.", "Through its 6 Te, Sn1 shares edges with 12 Sn, and corners with 6 Sn (Sn–Te–Sn 177°). Through its 6 Te, Sn2 shares edges with 9 Sn and 3 Ge, and corners with 3 Sn (Sn–Te–Sn 177°) and 3 Ge. Through its 6 Te, Ge shares edges with 3 Sn and 6 Ge, and corners with 3 Sn.", "The strongest bonds, judged by their lengths, form layers, and the shortest contact between those is Te–Te at 3.82 Å.", "No moments survive from a start with parallel spins."]}, "run_times": {"relaxation_and_ground_state": ["The learned potential PET-MAD, first guess at the structure, which DFT may not use (11 atoms): 15 s on 4 vCPUs (AMD EPYC).", "r²SCAN+rVV10 single point, 3 runs (11 atoms): from 10 s (121 k-points, light settings) to 14 s (49 k-points, spin-polarised) on 4 vCPUs (AMD EPYC), summing to 37 s.", "r²SCAN+rVV10 single point (11 atoms, 121 k-points, spin-polarised, light settings): 7 s on 16 vCPUs (AMD EPYC).", "r²SCAN+rVV10 relaxation, 3 runs (11 atoms): from 7 s (49 k-points, 5 steps) to 21 s (361 k-points, 5 steps) on 16 vCPUs, summing to 47 s.", "r²SCAN+rVV10 relaxation (11 atoms, 49 k-points, 6 steps): 15 s on 4 vCPUs (AMD EPYC).", "r²SCAN+rVV10 single point with band energies (11 atoms, 169 k-points, bands at 88 k-points): 12 s on 16 vCPUs (AMD EPYC).", "r²SCAN+rVV10 single point with density of states (11 atoms, 64 k-points, 512-point k-mesh for the density of states): 11 s on 16 vCPUs (AMD EPYC).", "r²SCAN+rVV10+SOC single point with density of states (11 atoms, 64 k-points, 512-point k-mesh for the density of states): 49 s on 16 vCPUs (Intel Xeon).", "Together these used 38 vCPU-minutes."]}}